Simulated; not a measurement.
{"material": "amorphous Hf₄₇Al₂₅Zr₁₆Ta₁₂ oxide", "family": "amorphous high-κ oxides", "design": {"base": "Hf", "second": "Zr", "second_percent": 16, "third": "Al", "third_percent": 25, "fourth": "Ta", "fourth_percent": 12, "nitrogen": 0}, "nominal_atomic_percent": {"Al": 8.52, "Hf": 16.01, "O": 65.93, "Ta": 4.09, "Zr": 5.45}, "method": "The learned potential PET-MAD-S 1.6 cooled 6 melts of about 99 atoms (starting temperature 4000 to 4400 K) at 88 to 98 K/ps, with its pressure corrected to DFT's, to 45% of their starting temperature, and then to 300 K in a few ps. r²SCAN+rVV10 then relaxed each glass's atoms and volume at 0 K. Springs kept the hot anions from pairing. So fast a quench leaves more disorder than a real glass has, and the composition may really crystallise or unmix. VASP then calculated the cells in r²SCAN+rVV10 at one k-point, without spin. A cell counts as relaxed if no force is over 0.15 eV/Å. A learned potential proposes how the ions follow a strain or a field, and directions in which it slides are pinned. That can leave one cell's modulus a fifth too high. The moduli are Voigt's averages, an upper bound. Neighbours are counted within 1.32 times the cation's usual distance to its three nearest anions, and their means are over the cations. The mean bond length averages each kind of bond's median. The formation energy is from the elements' crystals and molecules, whose runs had their own cutoff and k-meshes, with no correction. The electrons' responses are plain r²SCAN's. The spectrum is of independent electrons on a finer mesh, with the empty bands raised by HSE06's shift. Tauc's line is fitted where α is 30,000 to 200,000 per cm, and no gap is given where it ends well below the cells' lowest transitions. The index is at 633 nm, from ε∞ in a finite field, with that spectrum's dispersion.", "check_against_measurements": {"summary": "Against measurements on dense films and bulk glasses of oxides and oxynitrides, this method's mean error, and its root-mean-square error in a change, were: density 1% low and 5% (45 cases); Young's modulus 18% low and 21% (29 cases); index 1% high and 3% (34 cases); dielectric constant κ 3% low and 37% (76 cases); Tauc gap 13% low and 23% (31 cases, and 1 with no value). Over amorphous materials of all sorts, they were 1% high and 2% for 50 bond lengths, and 1% high and 13% for 53 coordination numbers. No formation energy or thermal conductivity was compared.", "properties": {"density": {"bar": "met", "least_change_taken_as_resolved": "12%"}, "Young's modulus": {"bar": "missed, with an error in a change of 21% (23% among films), against a bar of 11% and 64% for predicting no change", "least_change_taken_as_resolved": "26%"}, "refractive index": {"bar": "missed, with an error in a change of 4.1% among films, against a bar of 3.5% and 19% for predicting no change", "least_change_taken_as_resolved": "7%"}, "dielectric constant κ": {"bar": "missed, with an error in a change of 37% (45% among films), against a bar of 15% and 90% for predicting no change", "least_change_taken_as_resolved": "57%"}, "Tauc gap": {"bar": "missed, with an error in a change of 23%, against a bar of 9% and 39% for predicting no change", "least_change_taken_as_resolved": "26%"}, "mean bond length": {"bar": "missed, with an error in a change of 2.7% among films, against a bar of 2% and 22% for predicting no change", "least_change_taken_as_resolved": "4%"}, "mean coordination number": {"bar": "missed, with an error in a change of 13% (15% among films), against a bar of 10% and 69% for predicting no change", "least_change_taken_as_resolved": "17%"}}}, "density_g_per_cm3": {"mean": 7.457, "standard_error": 0.097, "cells": 6}, "youngs_modulus_gpa": {"mean": 144.209, "standard_error": 5.35, "cells": 6}, "refractive_index": {"mean": 2.029, "standard_error": 0.01, "cells": 4}, "static_dielectric_constant": {"mean": 16.936, "standard_error": 0.356, "cells": 4}, "tauc_gap_ev": {"mean": 5.039, "standard_error": 0.082, "cells": 4}, "mean_coordination": {"mean": 5.965, "standard_error": 0.068, "cells": 6}, "mean_bond_length_angstrom": {"mean": 2.042, "standard_error": 0.006, "cells": 6}, "formation_energy_ev_per_atom": {"mean": -3.504, "standard_error": 0.005, "cells": 6}, "reuss_lower_bound_on_youngs_modulus_gpa": 133.277, "neighbours": {"Al": {"O": {"number": 4.66, "median_distance_angstrom": 1.807}}, "Hf": {"O": {"number": 6.411, "median_distance_angstrom": 2.108}}, "O": {"Al": {"number": 0.596, "median_distance_angstrom": 1.807}, "Hf": {"number": 1.558, "median_distance_angstrom": 2.108}, "Ta": {"number": 0.371, "median_distance_angstrom": 1.99}, "Zr": {"number": 0.558, "median_distance_angstrom": 2.14}}, "Ta": {"O": {"number": 6.042, "median_distance_angstrom": 1.99}}, "Zr": {"O": {"number": 6.606, "median_distance_angstrom": 2.14}}}, "spectrum": {"note": "Near and below the gap it includes the defect states that so fast a quench leaves.", "photon_energy_ev": [4.0, 4.5, 5.0, 5.5, 6.0, 6.5, 7.0, 7.5, 8.0], "epsilon_2": [0.0, 0.0, 0.029, 0.262, 0.908, 1.878, 3.034, 3.985, 4.494]}, "notes_on_the_results": {"remarks": ["HSE06's highest filled and lowest empty levels at Γ, which may be a defect's, lie 4.49, 5.01, 4.73, 4.84 eV apart in the cells. It puts the six levels on each side of the gap 1.12 eV further apart, on average, than r²SCAN does.", "Tauc's line is fitted to the cells' mean r²SCAN spectrum of independent electrons, raised by that much, where α is 30,000 to 200,000 cm⁻¹. α first reaches 10,000 cm⁻¹ at 5.30 eV and 100,000 cm⁻¹ at 6.00 eV.", "The cells' own indices are 2.024, 2.008, 2.028, 2.058, and those cells' mean density is 7.327 g/cm³."]}, "run_times": ["melt and quench on the learned potential PET-MAD-S 1.6 (with VASP's single points, to correct its pressure), 6 runs (97 to 102 atoms): 4,294 to 6,239 s each on 4 vCPUs (AMD EPYC).", "r²SCAN+rVV10 relaxation in VASP, 6 runs (97 to 102 atoms): 342 to 574 s each on 16 vCPUs (AMD EPYC, Intel Xeon).", "r²SCAN response to a field in VASP, 4 runs (97 to 102 atoms): 851 to 2,291 s each on 16 vCPUs (AMD EPYC, Intel Xeon).", "r²SCAN+rVV10 force constants in VASP, 4 runs (97 to 102 atoms): 632 to 938 s each on 16 vCPUs (AMD EPYC, Intel Xeon).", "r²SCAN+rVV10 elastic constants in VASP, 6 runs (97 to 102 atoms): 761 to 1,141 s each on 16 vCPUs (AMD EPYC, Intel Xeon).", "HSE06 levels in VASP, 4 runs (97 to 102 atoms): 200 to 275 s each on 16 vCPUs (AMD EPYC, Intel Xeon).", "r²SCAN optical spectrum in VASP, 4 runs (97 to 102 atoms): 681 to 778 s each on 16 vCPUs (AMD EPYC)."]}